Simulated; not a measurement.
{"formula": "BaPdZrS3", "space_group": "P2_1/m", "property": "effective masses", "method": {"name": "HSE06 with spin–orbit coupling and without phonons, as the bare bands' conductivity masses, averaged over each edge's carriers at 300 K", "program": "dft"}, "notes": ["Coordinates of k are in the reciprocal axes of the conventional cell."], "caution": "Some of these results are doubtful; see the notes after them.", "structure": {"cell": {"a": 7.927, "b": 3.887, "c": 9.236, "beta": 109.25}, "sites": [["Ba", "2e", 0.2382, 0.25, 0.2753], ["Pd", "2e", 0.0837, 0.25, 0.6148], ["Zr", "2e", 0.7, 0.25, 0.1702], ["S", "2e", 0.1011, 0.25, 0.8757], ["S", "2e", 0.5435, 0.25, 0.865], ["S", "2e", 0.7361, 0.25, 0.4496]], "relaxed_in": "r²SCAN", "starting_structure": "a calculated one from the Alexandria database"}, "values": {"electron_mass_mₑ": 0.46, "electron_mass_in_the_lightest_direction_mₑ": 0.31, "electron_mass_in_the_heaviest_direction_mₑ": 1.0, "electron_density_of_states_mass_mₑ": 0.5, "effective_density_of_conduction_states_at_300_K_per_cm3": 9e+18, "hole_mass_mₑ": 1.1, "hole_mass_in_the_lightest_direction_mₑ": 0.46, "hole_mass_in_the_heaviest_direction_mₑ": 4.7, "hole_density_of_states_mass_mₑ": 1.4, "effective_density_of_valence_states_at_300_K_per_cm3": 4.3e+19}, "ground_state": {"method": "r²SCAN", "program": "dft", "energy_above_hull_meV_per_atom": 36, "magnetic_order": "none"}, "notes_on_the_results": {"notes": ["Electrons at 300 K, from the DFT code's levels in HSE06, with spin–orbit coupling. The sums are on a k-mesh of 7,560 points, which is filled where there are carriers. HSE06's levels were found at 153 distinct points, and give a gap of 0.41 eV. The electrons lie in one valley at the zone-boundary point k = (0, 0, 0.5).", "Over all their valleys, the conductivity mass is 0.31 mₑ along b, 0.44 normal to the bc plane and 1.00 along c, with a harmonic mean of 0.46. The density-of-states mass is 0.50 mₑ, and so the complexity factor is 1.1, which is that mass over the conductivity mass's harmonic mean in all three directions, both unrounded, to the power 3/2. Among the calculated states within 0.1 eV of the edge, the next band lies at least 0.71 eV higher at the same wavevector.", "The least direct gap is only 0.51 eV. Light masses often go nearly as that gap, and then share HSE06's error in it. Their mean at 300 K can be well above the mass at the edge itself.", "Holes at 300 K, from the DFT code's levels in HSE06, with spin–orbit coupling. The sums are on a k-mesh of 4,608 points, which is filled where there are carriers. HSE06's levels were found at 386 distinct points, and give a gap of 0.41 eV. The holes lie in one valley at Γ.", "Over all their valleys, the conductivity mass is 0.46 mₑ along b, 2.20 at 16° from the normal to the bc plane and 4.70 at 16° from c, with a harmonic mean of 1.05. The density-of-states mass is 1.43 mₑ, and so the complexity factor is 1.6, which is that mass over the conductivity mass's harmonic mean in all three directions, both unrounded, to the power 3/2. Among the calculated states within 0.1 eV of the edge, the next band lies at least 0.40 eV lower at the same wavevector.", "The remaining notes are on the crystal's structure and ground state.", "The ground state's bands, in r²SCAN, touch or overlap only slightly, and that functional can close a real gap."], "on_the_method": {"known_error": "We have no test on so narrow a gap, and in our tests on 15 crystals without moments and with gaps over 1 eV, HSE06's electron masses were typically 10% from the measured ones, while holes' are less sure."}}, "run_times": {"this_property": ["HSE06 single point with band energies, 2 runs (12 atoms, 70 k-points): 2.4 min (bands at 7 k-points) and 2.8 min (bands at 1 k-point) on 16 vCPUs (AMD EPYC).", "HSE06 single point (12 atoms, 70 k-points): 2.2 min on 16 vCPUs (AMD EPYC).", "r²SCAN single point with band energies, 2 runs (12 atoms, 30 k-points, bands at 51 k-points): 21 to 24 s each on 4 vCPUs (AMD EPYC).", "HSE06+SOC single point with band energies, 54 runs (12 atoms, 36 k-points): from 4.9 min (bands at 5 k-points) to 27 min (bands at 12 k-points) on 32 vCPUs, summing to 12 h.", "Together these used 373 vCPU-hours."]}}